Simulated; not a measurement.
{"formula": "Ti4N3S", "space_group": "P6_3/mmc", "property": "Bader charges", "method": {"name": "r²SCAN, with Bader's analysis of the density", "program": "our DFT code", "known_error": "In our tests on over 100 crystals, our DFT code's and VASP's mean charges of an element differed by 0.01 e in the median, and by about 0.3 e at most, in perchlorates, where our DFT code's match a calculation with all the electrons."}, "notes": ["Sites are numbered by element in the order of the structure's list, and are given only where an element's atoms differ by 0.05 e or more.", "A Bader charge is not an oxidation state: in a salt it's usually smaller, and in an alloy it also counts how the atoms share the space.", "Our own script averages the atoms' charges, and gives any maximum of the density on a bond between two like atoms of a non-metal or metalloid to those atoms.", "Electrons between the atoms, as in an electride, count as an atom's unless the density has a maximum there."], "values": {"mean_charges_e": {"Ti": 1.72, "N": -1.85, "S": -1.33}, "charges_of_unlike_sites_e": {"Ti1": 1.62, "Ti2": 1.83, "N1": -1.81, "N2": -1.88}, "mean_basin_volumes_Å3": {"Ti": 8.2, "N": 11.6, "S": 18.0}}, "structure": {"cell": {"a": 3.076, "c": 20.908}, "sites": [["Ti", "4e", 0, 0, 0.1679], ["Ti", "4f", "1/3", "2/3", 0.0594], ["N", "2a", 0, 0, 0], ["N", "4f", "1/3", "2/3", 0.6143], ["S", "2c", "1/3", "2/3", 0.25]], "relaxed_in": "r²SCAN", "starting_structure": "a calculated one from the Open Quantum Materials Database"}, "ground_state": {"method": "r²SCAN", "program": "our DFT code", "energy_above_hull_meV_per_atom": 51, "magnetic_order": "none"}, "run_times": {"this_property": ["Our DFT code, r²SCAN single point with Bader charges (16 atoms, 768 k-points): 27 s on 4 vCPUs (AMD EPYC)."]}}